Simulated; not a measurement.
{"formula": "PtAu2F8", "space_group": "P-1", "property": "dielectric response", "method": {"name": "r²SCAN perturbation theory for the field, and r²SCAN+rVV10 finite displacements for the vibrations, at 0 K", "program": "dft", "known_error": "In our tests against measurements, in r²SCAN, electronic permittivities were typically 5% off (81 crystals)."}, "notes": ["The values leave out spin–orbit coupling."], "caution": "The crystal's structure or ground state is in some doubt; see the notes after the results.", "structure": {"cell": {"a": 5.386, "b": 5.648, "c": 6.161, "alpha": 82.35, "beta": 76.6, "gamma": 56.22}, "sites": [["Pt", "1a", 0, 0, 0], ["Au", "2i", 0.2531, 0.5163, 0.5904], ["F", "2i", 0.1634, 0.93, 0.2663], ["F", "2i", 0.2153, 0.4015, 0.32], ["F", "2i", 0.2862, 0.614, 0.8807], ["F", "2i", 0.2661, 0.1193, 0.8391]], "relaxed_in": "r²SCAN+rVV10", "starting_structure": "a calculated one from the Alexandria database"}, "values": {"static_permittivity": null, "electronic_permittivity": null, "ionic_permittivity": null, "refractive_index": null, "principal_refractive_indices": null, "birefringence": null, "reflectance_below_the_gap": null, "electronic_polarisability_Å3_per_formula_unit": null, "static_permittivity_tensor": null, "electronic_permittivity_tensor": null, "born_charges_e": null, "infrared_active_frequencies_cm-1": null, "permittivity_that_each_adds": null, "other_optical_frequencies_cm-1": null, "highest_polar_longitudinal_frequency_cm-1": null}, "ground_state": {"method": "r²SCAN+rVV10", "program": "dft", "energy_above_hull_meV_per_atom": 46, "magnetic_order": "none"}, "notes_on_the_results": {"notes": ["The numbers that follow are only as calculated, and are too unsure to count as results. In r²SCAN+rVV10 the least direct gap is only 0.30 eV, just under our limit of 0.3 eV, below which the response to a field may not be converged.", "Electronic permittivity ε∞, with the ions held: principal values of 4.66, 5.98 and 11.76, with a mean of 7.47. Well below the gap and above the vibrations, the mean gives a refractive index of 2.733, and the birefringence is 1.270. Light that passes straight through the layers has indices of 2.332 and 3.213, which differ by 0.881. The least direct gap is only 0.30 eV in r²SCAN+rVV10, whose gaps are usually too narrow, so the electronic permittivity and the figures that grow with it may be too large. In our tests r²SCAN's ε∞ was 7% above measurement in GaAs, but 29% in Cu₂O, whose band edge has d states.", "Born charges in e, as means over directions: Pt +3.10 (principal values +2.09, +3.30 and +3.90), Au +2.82 (principal values +1.66, +2.40 and +4.41), F1 −0.95 (principal values −1.90, −0.66 and −0.29), F2 −1.45 (principal values −3.57, −0.50 and −0.28), F3 −0.77 (principal values −1.88, −0.35 and −0.09), F4 −1.20 (principal values −2.64, −0.51 and −0.45).", "Static permittivity, with the ions free and the cell held: principal values of 6.21, 8.92 and 18.4, with a mean of 11.2. For a field straight across the layers the static permittivity is 8.69. Of the 3.72 that the ions add to the mean permittivity, 0.64 comes from the vibration at 98 cm⁻¹ (kinetic energy 45% Pt, 36% Au and 19% F), 0.37 from that at 293 cm⁻¹ (90% F) and 0.34 from that at 241 cm⁻¹ (97% F). The lowest vibration that adds 0.1 or more is at 77 cm⁻¹ (42% Pt, 37% Au and 21% F), and adds 0.22. The polar vibrations' mean frequency, weighted by what each adds and taken over inverse squares, is 158 cm⁻¹.", "Optical vibrations at Γ, without the longitudinal shift, run from 59 to 584 cm⁻¹, and number 30. The lowest optical vibration's kinetic energy is 72% F and 28% Au, and the highest one's 81% F and 19% Pt. With the field that a long polar wave brings, the highest frequency in any direction is 612 cm⁻¹.", "The remaining notes are on the crystal's structure and ground state.", "In r²SCAN+rVV10, a gap as narrow as this crystal's is often half the real one, or less."]}, "run_times": {"this_property": ["r²SCAN+rVV10 finite-difference Γ-point phonons with their ground state (11 atoms, 252 k-points): 3.2 min on 16 vCPUs (AMD EPYC).", "r²SCAN DFPT permittivity and Born charges with their ground state (11 atoms, 252 k-points, further k-points of its own for the field's response): 4.5 min on 16 vCPUs (AMD EPYC).", "Together these used 2.1 vCPU-hours."]}}